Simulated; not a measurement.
{"formula": "CaNb2O6", "space_group": "Pbcn", "property": "relaxed structure and ground state", "method": {"name": "revPBE", "program": "dft", "in_general": "The crystal is relaxed with density functional theory in a plane-wave PAW code, using revPBE, a GGA functional, with spin. DFT starts from a learned potential's guess (PET-MAD or PET-OMat) where that lies near the starting structure, and from the starting structure too where the guess goes far. A few collinear magnetic orders are tried wherever a moment survives, and the relaxation keeps the starting symmetry unless such an order lowers it. All this is at 0 K, for perfectly ordered crystals, without zero-point energy, spin–orbit coupling, a Hubbard U or long-range dispersion forces."}, "values": {"volume_Å3_per_atom": 13.38, "density_g_per_cm3": 4.44, "formation_energy_eV_per_atom": -2.721, "band_gap_eV": 3.76, "least_direct_gap_eV": 3.78, "magnetic_order": "none"}, "structure": {"cell": {"a": 15.184, "b": 6.02, "c": 5.269}, "sites": [["Ca", "4c", 0, 0.2123, 0.25], ["Nb", "8d", 0.1657, 0.3168, 0.714], ["O", "8d", 0.0877, 0.1127, 0.6064], ["O", "8d", 0.1036, 0.425, 1.0114], ["O", "8d", 0.2448, 0.3534, 0.3921]], "relaxed_in": "revPBE", "starting_structure": "a measured one from the Crystallography Open Database", "before_relaxation": {"space_group": "Pbcn", "cell": {"a": 14.926, "b": 5.752, "c": 5.204}, "sites": [["Ca", "4c", 0, 0.2244, 0.25], ["Nb", "8d", 0.1653, 0.3166, 0.7013], ["O", "8d", 0.0893, 0.0997, 0.596], ["O", "8d", 0.1003, 0.428, 0.9944], ["O", "8d", 0.2424, 0.3649, 0.3734]]}}, "measured": ["Measured at an unlisted temperature: a = 14.926 Å, b = 5.752 Å and c = 5.204 Å (Cummings and Simonsen, American Mineralogist 55, 90, 1970; COD 9000191). The relaxed volume is 7.8% larger. In the measured cell, the relaxed fractional coordinates put every atom within 0.13 Å of its measured place."], "notes_on_the_results": {"notes": ["Relaxed CaNb₂O₆: space group Pbcn, 36 atoms in the primitive cell, 13.38 Å³ per atom, 4.44 g/cm³", "Neighbours: Ca has 8 O (6 at 2.38 to 2.48 and 2 at 3.02 Å). Nb has 6 O (5 at 1.80 to 2.11 and 1 at 2.50 Å) [NbO₆ octahedron, uneven bonds, angles 70 to 105°]. O1 has 1 Nb at 1.80 Å and 2 Ca at 2.38 and 2.48 Å. O2 has 2 Nb at 1.94 and 2.11 Å (116° apart) and 2 Ca at 2.39 and 3.02 Å. O3 has 3 Nb (1 at 1.94, 1 at 2.09 and 1 at 2.50 Å, the nearest two 138° apart). The shortest Nb–Nb distance is 3.44 Å, Ca–Nb 3.56 Å and Ca–Ca 3.67 Å.", "Formation energy: −2.721 eV per atom, from fcc Ca (space group Fm-3m), bcc Nb (space group Im-3m) and O₂ molecules.", "Magnetism: no moments survive from a start with parallel spins.", "Band gap (revPBE): 3.76 eV, indirect, from a point near k = (0.05, 0.03, 0.33) to Γ. The least direct gap is 3.78 eV, at Γ. Here k is in the reciprocal axes of the conventional cell."]}, "run_times": {"this_calculation": ["revPBE single point, 2 runs (36 atoms): 36 s (80 k-points) and 90 s (24 k-points, spin-polarised) on 4 vCPUs (AMD EPYC).", "revPBE relaxation (36 atoms, 24 k-points, 9 steps): 66 s on 16 vCPUs (AMD EPYC).", "revPBE single point with band energies, 2 runs (36 atoms, 24 k-points): 11 s (bands at 49 k-points) and 23 s (bands at 19 k-points) on 16 vCPUs.", "revPBE single point with band energies (36 atoms, 24 k-points, bands at 15 k-points): 33 s on 4 vCPUs (AMD EPYC).", "Together these used 37 vCPU-minutes."]}}